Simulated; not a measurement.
{"formula": "TlSbS2", "space_group": "P-1", "property": "the gap in a hybrid that is tuned to an exact condition in this crystal", "method": {"name": "an optimally tuned hybrid, starting from the crystal as relaxed in r²SCAN+rVV10", "program": "Our DFT code; Quantum ESPRESSO 7.5 and the patched development version 8.0dev_s227 for the tuning; Wannier90 4.0.3", "run_in": "an optimally tuned hybrid with spin–orbit coupling", "in_general": "It is a PBE-based variant of Wing et al.'s hybrid (arXiv:2012.03278). Exact exchange has a share 1/ε∞ at long range. At short range it is tuned until removing an electron from a valence Wannier function costs its level's depth. Elements beyond Ni bring spin–orbit coupling. On 16 simple solids' measured cells, ours missed measured gaps by 0.13 eV on average, 0.4 at worst, allowing for omitted zero-point motion. Quantum ESPRESSO gives the energies, Wannier90 the function, pydefect the images' term and our DFT code the bands. Our own scripts find the share and the function's level and spread, and take spin–orbit coupling and off-mesh edges from a simpler hybrid.", "caveats": ["With r²SCAN's permittivity in place of a hybrid's, this version's gaps lay 0.1 eV under the published method's on average in 16 solids, and 0.3 eV under at most."]}, "notes": ["The crystal as relaxed in r²SCAN+rVV10 was calculated, with no atom moved, in a hybrid based on PBE whose share of exact exchange changes smoothly with the distance between electrons, from one value to another, and is half-way at 1.3 Å. That distance, set by a range parameter of 0.2 per bohr, is held fixed. Quantum ESPRESSO and Wannier90 tuned the share, and our DFT code gave the bands.", "None of the solids behind this hybrid's stated error has an element beyond Ba, so its error here may be larger."], "structure": {"cell": {"a": 6.148, "b": 6.319, "c": 11.78, "alpha": 101.37, "beta": 97.6, "gamma": 104.03}, "sites": [["Tl", "2i", 0.0606, 0.3087, 0.1613], ["Tl", "2i", 0.3987, 0.7169, 0.5841], ["Sb", "2i", 0.095, 0.2168, 0.6556], ["Sb", "2i", 0.468, 0.7854, 0.0939], ["S", "2i", 0.0877, 0.1824, 0.4058], ["S", "2i", 0.1271, 0.2134, 0.8803], ["S", "2i", 0.4863, 0.8125, 0.8613], ["S", "2i", 0.499, 0.7795, 0.3251]], "relaxed_in": "r²SCAN+rVV10", "starting_structure": "a measured one from the Crystallography Open Database"}, "values": {"band_gap_by_the_optimally_tuned_hybrid_in_eV": 1.9, "excess_of_the_least_direct_gap_over_the_band_gap_by_the_optimally_tuned_hybrid_in_eV": 0, "tuned_share_of_exact_exchange_at_short_range_in_%": 22, "spread_of_the_Wannier_function_that_it's_tuned_on_in_Å²": 2.71}, "notes_on_the_results": {"notes": ["At long range the share is 10.9%, the inverse of the electronic permittivity, which by perturbation theory in r²SCAN is 9.17, the mean of the principal values 7.77, 8.40 and 11.35.", "The share at short range was tuned on a Wannier function of the topmost isolated valence bands (7 per formula unit). Of the functions nearest to S, which make up 84% of the levels near the valence top, it had the highest mean level in a first trial. Its centre is at S, and its spread is 2.71 Å².", "In exact theory, taking an electron out of the highest filled level costs just that level's depth. A solid's bands are too spread out to show whether a hybrid obeys this, so it is asked of the function. In a cell of 48 atoms, with 0.21 eV added for the hole's periodic images, taking the electron out cost 0.04 eV more than the depth at a share of 20%, and 0.04 eV less than the depth at a share of 24%. A straight line through those gives the tuned share, 22.0%. An error of a tenth in the images' term would move that by 1.0 points.", "Band gap in the tuned hybrid, with spin–orbit coupling: 1.90 eV, direct, at a point near k = (−0.44, 0.13, 0.18). Without the coupling the band gap is 1.96 eV. The change that the coupling makes was found on a coarser k-mesh. Here k is in the reciprocal axes of the conventional cell."]}, "run_times": {"this_calculation": ["Our DFT code, r²SCAN DFPT permittivity and Born charges with their ground state (16 atoms, 40 k-points, further k-points of its own for the field's response): 91 s on 16 vCPUs (AMD EPYC).", "pydefect, image-charge correction: 3 s on 4 vCPUs (AMD EPYC).", "Our DFT code, PBE-based global hybrid single point with band energies (16 atoms, 50 k-points, bands at 11 k-points): 4.9 min on 32 vCPUs (Intel Xeon).", "Our DFT code, PBE-based global hybrid single point with band energies (16 atoms, 12 k-points, bands at 10 k-points): 2.6 min on 16 vCPUs (AMD EPYC).", "Our DFT code, range-separated hybrid single point (16 atoms, 50 k-points): 2.7 min on 32 vCPUs (Intel Xeon).", "Our DFT code, range-separated hybrid single point (16 atoms, 12 k-points): 68 s on 16 vCPUs (Intel Xeon).", "Our DFT code, r²SCAN+SOC single point with band energies (16 atoms, 18 k-points, with a search for the band edges over many further k-points): 24 s on 16 vCPUs (AMD EPYC).", "Our DFT code, PBE-based global hybrid+SOC single point with band energies, 2 runs (16 atoms, 12 k-points): 6.3 min (bands at 1 k-point) and 7.0 min (bands at 4 k-points) on 32 vCPUs (Intel Xeon)."]}}